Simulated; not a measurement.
{"formula": "Bi2ZnMnO6", "space_group": "P4mm", "property": "Bader charges", "method": {"name": "r²SCAN+U (U = 1.7 eV on Mn), with Bader's analysis of the density", "program": "our DFT code", "known_error": "In our tests on over 100 crystals, our DFT code's and VASP's mean charges of an element differed by 0.01 e in the median, and by about 0.3 e at most, in perchlorates, where our DFT code's match a calculation with all the electrons."}, "notes": ["Sites are numbered by element in the order of the structure's list, and are given only where an element's atoms differ by 0.05 e or more.", "A Bader charge is not an oxidation state: in a salt it's usually smaller, and in an alloy it also counts how the atoms share the space.", "Our own script averages the atoms' charges, and gives any maximum of the density on a bond between two like atoms of a non-metal or metalloid to those atoms.", "The values leave out spin–orbit coupling.", "The remaining notes are on the crystal's structure and ground state.", "In our tests on oxides, the gap in r²SCAN with a U missed measured ones by 0.5 eV on average, and was about as often too wide as too narrow.", "r²SCAN+U can choose the wrong magnetic order, or give one to a crystal that really has none."], "values": {"mean_charges_e": {"Bi": 1.95, "Zn": 1.36, "Mn": 1.94, "O": -1.2}, "charges_of_unlike_sites_e": {"O1": -1.28, "O2": -1.13, "O3": -1.2}, "mean_basin_volumes_Å3": {"Bi": 18.5, "Zn": 9.3, "Mn": 7.3, "O": 12.4}}, "structure": {"cell": {"a": 5.282, "c": 4.593}, "sites": [["Bi", "2c", 0.5, 0, 0], ["Zn", "1a", 0, 0, 0.4549], ["Mn", "1b", 0.5, 0.5, 0.4043], ["O", "1a", 0, 0, 0.8652], ["O", "1b", 0.5, 0.5, 0.7887], ["O", "4d", 0.259, 0.259, 0.2981]], "relaxed_in": "r²SCAN+U (U = 1.7 eV on Mn)", "starting_structure": "a calculated one from the Alexandria database"}, "ground_state": {"method": "r²SCAN+U", "program": "our DFT code", "energy_above_hull_meV_per_atom": 98, "magnetic_order": "antiferromagnetic"}, "run_times": {"this_property": ["Our DFT code, r²SCAN+U single point with Bader charges (20 atoms, 144 k-points, spin-polarised): 23 s on 16 vCPUs (AMD EPYC)."]}}